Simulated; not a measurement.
{"formula": "Sc5MgIn6", "space_group": "Immm", "property": "orbital make-up of the electronic states", "method": {"name": "r²SCAN, with Löwdin's projections of the states", "program": "our DFT code", "known_error": "In our tests on 61 crystals, our DFT code and VASP agreed within 0.05 eV on a centre and 1 point on a share nine times in ten, but another choice of orbitals often changes a share by 10 to 60% of itself, and typically moves a centre by 0.1 eV, or by 0.3 for an early metal's d and 0.7 for a metal's p."}, "notes": ["Our DFT code projects the states on free atoms' orbitals, made orthogonal by Löwdin's method, and our own script averages over energy, so counts and shares are approximate.", "A shell's centre is the mean energy of the middle 80% of its filled states, over all its element's atoms, and its marks are the means around their 10% and 90% points. Its count includes its share of the bonds, so a formally empty shell has one too.", "Energies are from the Fermi level, and states are counted down to −17 eV. A shell may have gaps between its marks, so its centre is a mean and needn't be a level. Weight in a distant band can pull a mark far out, and the centre too.", "Densities of states are of both spins, and are converged to about 5%, except beside narrow peaks and in dips. Those at the Fermi level are averaged over about 0.1 eV, so beside a steep edge they take in its tail.", "The rest of the states lies in shells that aren't named, such as most elements' outer s, or in no orbital, as between the atoms. Most metals' empty p shells aren't projected on, so their neighbours' counts and shares take in part of that weight.", "The d shell of Sc is wide enough to take in part of the neighbours' states, so its weight in the filled states and at the Fermi level can be too high.", "These states are calculated without spin–orbit coupling, which would split In 5p.", "The remaining notes are on the crystal's structure and ground state.", "r²SCAN can give a metal moments that are too large, or that the real one lacks, and can choose the wrong order."], "structure": {"cell": {"a": 4.506, "b": 8.7, "c": 13.588}, "sites": [["Sc", "2a", 0, 0, 0], ["Sc", "4i", 0, 0, 0.3375], ["Sc", "4j", 0.5, 0, 0.1651], ["Mg", "2d", 0.5, 0, 0.5], ["In", "4h", 0, 0.2504, 0.5], ["In", "8l", 0, 0.2497, 0.1685]], "relaxed_in": "r²SCAN", "starting_structure": "a calculated one from the Alexandria database"}, "values": {"filled_shells": {"Sc 3d": {"electrons_per_atom": 1.9, "centre_eV": -1.46, "lower_mark_eV": -4.7, "upper_mark_eV": -0.2}, "In 5s": {"electrons_per_atom": 1.2, "centre_eV": -5.89, "lower_mark_eV": -8.2, "upper_mark_eV": -2.6}, "In 5p": {"electrons_per_atom": 2.5, "centre_eV": -2.64, "lower_mark_eV": -6.4, "upper_mark_eV": -0.7}}, "states_at_the_fermi_level_per_eV_per_atom": 0.49, "mean_states_per_eV_per_atom_in_ranges_from_the_fermi_level": {"−1.5 to 0 eV": 0.59, "−0.3 to 0 eV": 0.5, "0 to 0.3 eV": 0.52, "0 to 1.5 eV": 0.67}, "shares_at_the_fermi_level_percent": {"Sc 3d": 68, "In 5p": 21, "In 5s": 3, "the rest": 8}, "states_at_the_fermi_level_per_eV_per_atom_of_its_element": {"Sc 3d": 0.81, "In 5s": 0.028, "In 5p": 0.21}}, "ground_state": {"method": "r²SCAN", "program": "our DFT code", "energy_above_hull_meV_per_atom": 23, "magnetic_order": "antiferromagnetic"}, "notes_on_the_results": {"notes": ["Within 1.5 eV of the Fermi level the density of states, per eV and atom and averaged over about 0.1 eV, is highest (0.87) at +1.00 eV. Within 1.5 eV of the Fermi level it is lowest (0.49) at the Fermi level."]}, "run_times": {"this_property": ["Our DFT code, r²SCAN single point with density of states (24 atoms, 8×8×8 k-mesh, 15×15×15 k-mesh for the density of states, spin-polarised): 27 min on 16 vCPUs (AMD EPYC)."]}}